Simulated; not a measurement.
{"material": "amorphous As₄₀In₉Se₅₁", "family": "selector and phase-change alloys", "design": {"base": "Se", "second": "In", "second_percent": 9, "third": "As", "third_percent": 40, "fourth": null, "fourth_percent": 0}, "nominal_atomic_percent": {"As": 40.0, "In": 9.0, "Se": 51.0}, "method": "One cell of this glass, which learned potentials quenched from the melt and DFT then relaxed. One cell's values scatter about the glass's. The melts were cooled under a load, which was chosen to bring six trial glasses near their measured densities. So fast a quench leaves more disorder than a real glass has, and the composition may really crystallise or unmix. VASP then calculated the cells in r²SCAN+rVV10 at one k-point, without spin. A learned potential proposes how the ions follow a strain or a field, and directions in which it slides are pinned. That can leave one cell's modulus a fifth too high. The moduli are Voigt's averages, an upper bound. Neighbours are counted within 0.4 Å of the sum of their covalent radii but not across four-membered rings, and their means are over the atoms. The mean bond length averages each kind of bond's median. The formation energy is from the elements' crystals and molecules, with no correction. The electrons' responses are plain r²SCAN's. The spectrum is of independent electrons on a finer mesh, with the empty bands raised by HSE06's shift. Tauc's line is fitted where α is 100,000 to 400,000 per cm. The index is at 1550 nm, from that spectrum alone. The index leaves out the defects' absorption, below the Tauc gap or under 0.25 eV in r²SCAN. A nearly gapless cell's index can be a fifth from the others'.", "check_against_measurements": {"summary": "Against measurements on chalcogenide films and glasses, this method's mean error, and its root-mean-square error in a change, were: density 3% low and 4% (32 cases, and 1 with no value); Young's modulus 14% low and 20% (32 cases); index 7% high and 11% (18 cases); dielectric constant κ 4% high and 24% (8 cases, and 2 with no value); Tauc gap 22% low and 29% (27 cases). Over amorphous materials of all sorts, they were 1% high and 2% for 50 bond lengths, and 1% high and 13% for 53 coordination numbers. Between like materials the Tauc gap did no better than predicting no change. There were too few cases to judge dielectric constant κ. No formation energy or thermal conductivity was compared.", "properties": {"density": {"bar": "met", "least_change_taken_as_resolved": "10%"}, "Young's modulus": {"bar": "missed, with an error in a change of 20%, against a bar of 13% and 44% for predicting no change", "least_change_taken_as_resolved": "22%"}, "refractive index": {"bar": "missed, with an error in a change of 11%, against a bar of 3.5% and 22% for predicting no change", "least_change_taken_as_resolved": "13%"}, "mean bond length": {"bar": "missed, with an error in a change of 2.7% among films, against a bar of 2% and 22% for predicting no change", "least_change_taken_as_resolved": "4%"}, "mean coordination number": {"bar": "missed, with an error in a change of 13% (15% among films), against a bar of 10% and 69% for predicting no change", "least_change_taken_as_resolved": "17%"}}, "failed": {"Tauc gap, between like materials": "an error in a change of 29%, against a bar of 9% and 24% for predicting no change"}}, "atoms_in_the_cell": {"As": 39, "In": 9, "Se": 50}, "density_g_per_cm3": 4.792, "youngs_modulus_gpa": 24.425, "mean_coordination": 2.816, "mean_bond_length_angstrom": 2.528, "formation_energy_ev_per_atom": -0.136, "bulk_modulus_gpa": 17.92, "shear_modulus_gpa": 9.595, "failures": [], "structure_from_the_learned_potential": {"cubic_cell_side_angstrom": 13.955, "positions_angstrom": {"As": [[1.405, 13.886, 8.199], [5.745, 9.764, 11.818], [0.334, 6.782, 4.126], [8.081, 11.783, 5.777], [0.988, 10.541, 4.622], [11.149, 8.687, 0.797], [10.922, 1.849, 10.356], [9.861, 9.806, 8.303], [0.711, 9.823, 9.047], [5.602, 6.968, 6.592], [13.73, 4.336, 11.338], [2.489, 5.745, 4.94], [4.83, 12.057, 12.068], [3.591, 11.724, 0.215], [10.269, 5.304, 8.54], [3.158, 2.432, 3.352], [13.93, 1.803, 0.535], [3.537, 2.559, 5.829], [13.751, 5.119, 2.328], [0.488, 12.362, 6.339], [1.764, 3.077, 12.081], [7.548, 10.87, 10.542], [8.099, 4.393, 9.404], [9.189, 8.381, 13.204], [12.296, 6.737, 13.628], [8.82, 5.658, 4.835], [1.31, 4.565, 8.098], [8.404, 13.534, 2.525], [2.059, 8.83, 12.869], [11.054, 3.417, 7.098], [4.315, 1.134, 11.136], [6.741, 10.136, 1.955], [6.13, 6.931, 13.596], [13.775, 8.052, 11.961], [8.911, 6.729, 7.062], [13.613, 6.446, 7.817], [12.952, 11.238, 7.939], [7.484, 9.253, 8.688], [11.016, 3.286, 2.398]], "In": [[4.952, 6.698, 10.287], [10.611, 0.174, 13.923], [5.471, 1.021, 0.529], [0.243, 10.467, 1.385], [5.979, 6.87, 3.098], [5.101, 13.103, 7.764], [12.009, 12.783, 3.382], [5.645, 13.637, 4.028], [7.652, 0.989, 11.673]], "Se": [[3.463, 0.107, 5.687], [1.183, 3.068, 6.146], [13.478, 3.328, 9.145], [7.586, 6.401, 10.586], [0.36, 1.115, 12.186], [7.866, 8.668, 3.454], [13.311, 0.137, 5.285], [6.425, 5.113, 5.221], [9.984, 0.242, 4.161], [9.514, 3.414, 5.187], [12.679, 5.923, 5.666], [13.172, 3.026, 3.457], [6.258, 10.666, 7.075], [10.106, 13.688, 11.316], [4.089, 6.093, 12.672], [3.926, 7.737, 4.787], [10.343, 8.513, 6.336], [5.083, 11.194, 3.419], [1.089, 6.298, 10.861], [13.024, 13.546, 0.946], [1.306, 8.092, 1.094], [9.792, 11.948, 1.38], [12.645, 10.25, 3.845], [11.329, 5.69, 2.331], [2.986, 12.46, 9.221], [7.197, 0.052, 6.132], [8.459, 1.468, 0.981], [5.584, 2.131, 2.964], [5.614, 2.72, 12.507], [9.175, 3.277, 11.374], [10.41, 6.555, 12.159], [6.617, 5.19, 1.229], [11.784, 2.836, 0.006], [6.066, 1.07, 9.446], [1.673, 12.021, 2.914], [3.052, 0.068, 0.582], [4.406, 5.509, 8.004], [4.943, 8.596, 1.155], [1.568, 11.244, 12.878], [4.314, 9.227, 9.967], [9.548, 10.287, 11.753], [2.949, 2.737, 10.003], [2.965, 4.746, 2.779], [1.163, 8.224, 7.252], [9.902, 1.553, 8.228], [6.746, 12.9, 13.279], [12.236, 10.482, 13.634], [13.405, 13.111, 9.424], [12.648, 9.08, 10.119], [9.706, 12.058, 7.484]]}}, "structure_relaxed_by_dft": {"cubic_cell_side_angstrom": 13.991, "positions_angstrom": {"As": [[1.113, 0.36, 9.159], [5.8, 9.776, 11.698], [0.292, 6.781, 4.122], [8.421, 12.066, 5.14], [0.986, 10.329, 4.376], [10.852, 8.99, 0.814], [10.902, 1.905, 10.504], [9.947, 10.4, 7.975], [0.949, 9.818, 9.023], [5.452, 7.085, 6.755], [13.431, 4.155, 11.419], [2.44, 5.728, 4.948], [4.931, 12.105, 11.895], [3.561, 11.751, 13.935], [10.264, 5.369, 8.71], [3.136, 2.409, 3.476], [13.916, 2.004, 0.633], [3.571, 2.703, 5.934], [13.558, 5.078, 2.427], [1.16, 12.057, 6.154], [1.104, 2.488, 12.37], [7.651, 10.98, 10.467], [8.08, 4.396, 9.401], [8.857, 8.771, 13.284], [11.64, 6.714, 0.146], [8.85, 5.809, 5.065], [1.299, 4.484, 8.261], [8.845, 13.443, 3.078], [2.157, 8.659, 12.793], [11.044, 3.509, 7.189], [4.324, 1.176, 11.052], [6.841, 10.272, 1.936], [6.096, 6.96, 13.699], [13.881, 7.802, 12.025], [9.022, 6.942, 7.274], [13.77, 6.471, 7.918], [13.39, 11.072, 7.561], [7.475, 9.789, 8.318], [10.804, 2.958, 2.684]], "In": [[4.834, 6.553, 10.37], [10.517, 0.142, 0.087], [5.515, 0.907, 0.576], [0.175, 10.254, 1.162], [5.938, 7.058, 3.181], [4.967, 13.178, 8.192], [13.025, 12.993, 3.12], [5.607, 13.769, 4.37], [7.709, 1.094, 12.029]], "Se": [[3.561, 0.25, 6.061], [1.194, 3.089, 6.25], [13.38, 3.252, 9.157], [7.48, 6.472, 10.418], [0.245, 0.476, 11.424], [7.871, 8.806, 3.524], [13.883, 13.91, 5.406], [6.427, 5.349, 5.307], [10.813, 0.676, 3.807], [9.262, 3.508, 5.495], [12.758, 6.003, 5.796], [12.938, 3.13, 3.76], [5.787, 10.973, 7.085], [10.065, 13.785, 11.41], [4.074, 6.003, 12.832], [3.878, 7.789, 4.891], [10.639, 8.539, 6.559], [5.096, 11.514, 3.174], [1.114, 5.859, 11.117], [13.203, 13.653, 0.484], [1.433, 7.962, 1.044], [9.976, 11.986, 1.566], [12.672, 10.354, 3.586], [11.306, 6.019, 2.479], [2.77, 12.607, 9.535], [7.576, 0.177, 5.974], [8.375, 1.674, 0.632], [5.527, 2.098, 3.006], [5.542, 2.69, 12.583], [9.136, 3.411, 11.41], [9.554, 6.473, 12.965], [6.542, 5.305, 1.378], [11.662, 2.79, 0.268], [6.285, 1.004, 9.576], [1.668, 11.887, 2.668], [3.003, 0.066, 0.335], [4.335, 5.407, 8.034], [4.999, 8.748, 1.172], [1.54, 11.068, 12.734], [4.292, 9.087, 9.98], [9.615, 9.745, 11.204], [3.068, 2.699, 9.794], [2.905, 4.723, 2.796], [1.457, 8.054, 7.342], [10.032, 1.544, 8.32], [6.764, 12.813, 13.339], [12.217, 10.371, 13.431], [13.065, 12.851, 9.099], [13.019, 8.942, 10.102], [10.445, 12.13, 6.383]]}}, "run_times": ["melt and quench on a learned NEP in LAMMPS, and an anneal on PET-MAD-S 1.6, 6 runs (98 to 102 atoms): 698 to 761 s each on 4 vCPUs (Intel Xeon).", "r²SCAN+rVV10 relaxation in VASP, 6 runs (98 to 102 atoms): 623 to 1,268 s each on 16 vCPUs (AMD EPYC, Intel Xeon).", "r²SCAN response to a field in VASP, 3 runs (98 to 102 atoms): 924 to 1,505 s each on 16 vCPUs (AMD EPYC, Intel Xeon).", "r²SCAN+rVV10 force constants in VASP, 3 runs (98 to 102 atoms): 378 to 443 s each on 16 vCPUs (AMD EPYC, Intel Xeon).", "r²SCAN+rVV10 elastic constants in VASP, 5 runs (98 to 102 atoms): 574 to 1,087 s each on 16 vCPUs (AMD EPYC, Intel Xeon).", "HSE06 levels in VASP, 4 runs (98 to 102 atoms): 116 to 168 s each on 16 vCPUs (AMD EPYC, Intel Xeon).", "r²SCAN optical spectrum in VASP, 4 runs (98 to 102 atoms): 387 to 651 s each on 16 vCPUs (AMD EPYC, Intel Xeon).", "r²SCAN response to a field in VASP, with no result: 57 s on 16 vCPUs (Intel Xeon).", "r²SCAN+rVV10 elastic constants in VASP, with no result: 1,040 s on 16 vCPUs (AMD EPYC)."]}